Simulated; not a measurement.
{"formula": "HfPtAl5", "space_group": "P4/mmm", "property": "relaxed structure and formation energy", "method": {"name": "r²SCAN", "program": "dft", "known_error": "On alloys and other crystals with few anions or none in our tests, it missed measured formation enthalpies by 0.05 eV per atom and volumes by 1.5% on average. Its competing phases and elements may have used any of our builds. Put on one zero, their energies agreed within 0.13 meV per atom in nine of ten, but about one magnetic run in fifty ended in another state."}, "notes": ["A learned potential took the relaxation's first steps, and DFT finished it. No distortion of lower symmetry was looked for, except any that an order of spins or orbitals brings, so the crystal may be unstable against one.", "The values with spin–orbit coupling rest on a further run, with no atom moved. All the others leave it out.", "The hull is built from a list of measured and predicted phases of these elements, in the same method. Most of those were relaxed by a learned potential and then loosely by DFT, which in a few left the potential's cell as it was.", "In our tests the cohesive energies of 22 transition metals missed by 0.4 eV per atom on average, and a compound carries its elements' errors in proportion.", "The states at the Fermi level are averaged over about 0.1 eV.", "A label such as Al1 counts that element's sites, in the structure's order.", "The formation energy is relative to hcp Hf, fcc Pt and fcc Al.", "Our list of phases has no other structure of this formula, so none was compared."], "values": {"formation_energy_eV_per_atom": -0.598, "energy_above_hull_meV_per_atom": 66, "cohesive_energy_eV_per_atom": 4.88, "band_gap_eV": 0.0, "states_at_fermi_level_per_eV_per_atom": 0.31, "unenhanced_sommerfeld_coefficient_mJ_per_K2_per_mol_of_atoms": 0.74, "density_g_per_cm3": 7.09, "volume_Å3_per_atom": 17.01, "magnetic_order": "none", "formation_energy_with_spin_orbit_eV_per_atom": -0.594, "band_gap_with_spin_orbit_eV": 0.0, "states_at_fermi_level_with_spin_orbit_per_eV_per_atom": 0.31, "dimensions_of_bonding": 3, "is_polar": false, "nearest_neighbours_Å": {"Pt–Al": 2.53, "Al–Al": 2.83, "Hf–Al": 2.87}, "neighbours": {"Hf": "12 Al (8 at 2.87 and 4 at 2.97 Å) and 2 Pt at 3.37 Å", "Pt": "8 Al at 2.53 Å and 2 Hf at 3.37 Å", "Al1": "8 Al at 2.87 Å and 4 Hf at 2.97 Å [cuboctahedron]", "Al2": "2 Pt at 2.53 Å (112° apart), 7 Al (1 at 2.83, 2 at 2.87 and 4 at 2.97 Å) and 2 Hf at 2.87 Å"}, "lowest_mixture_of_other_formulas": [{"formula": "HfAl3", "space_group": "I4/mmm", "share_of_atoms": 0.571, "formation_energy_eV_per_atom": -0.439, "structure_is_from": "the Materials Project"}, {"formula": "PtAl2", "space_group": "Fm-3m", "share_of_atoms": 0.429, "formation_energy_eV_per_atom": -0.966, "structure_is_from": "the Materials Project"}], "energy_above_that_mixture_meV_per_atom": 66}, "structure": {"cell": {"a": 4.204, "c": 6.738}, "sites": [["Hf", "1a", 0, 0, 0], ["Pt", "1b", 0, 0, 0.5], ["Al", "1c", 0.5, 0.5, 0], ["Al", "4i", 0, 0.5, 0.2902]], "relaxed_in": "r²SCAN", "before_relaxation": {"source": "a calculated one from the Alexandria database", "space_group": "P4/mmm", "cell": {"a": 4.237, "c": 6.749}, "sites": [["Hf", "1a", 0, 0, 0], ["Pt", "1b", 0, 0, 0.5], ["Al", "1c", 0.5, 0.5, 0], ["Al", "4i", 0, 0.5, 0.2894]]}}, "notes_on_the_results": {"notes": ["No lower state came from starting with parallel or opposed spins."]}, "run_times": {"relaxation_and_ground_state": ["The learned potential PET-MAD, first guess at the structure, which DFT may not use (7 atoms): 14 s on 4 vCPUs (AMD EPYC).", "r²SCAN single point, 10 runs: from 4 s (7 atoms, 288 k-points, light settings) to 23 s (14 atoms, 144 k-points, spin-polarised, light settings) on 4 vCPUs, summing to 2.1 min.", "r²SCAN relaxation (7 atoms, 384 k-points, 6 steps): 20 s on 4 vCPUs (Intel Xeon).", "r²SCAN relaxation (7 atoms, 720 k-points, 4 steps): 7 s on 16 vCPUs (AMD EPYC).", "r²SCAN single point with band energies (7 atoms, 384 k-points, bands at 186 k-points): 11 s on 4 vCPUs (Intel Xeon).", "r²SCAN single point with density of states (7 atoms, 245 k-points, 1,960-point k-mesh for the density of states): 8 s on 4 vCPUs (Intel Xeon).", "r²SCAN+SOC single point with density of states (7 atoms, 245 k-points, 1,960-point k-mesh for the density of states): 14 s on 16 vCPUs (AMD EPYC).", "Together these used 18 vCPU-minutes."]}}